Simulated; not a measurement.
{"material": "amorphous Hf₀.₇Pr₀.₃O₁.₃₅N₀.₃₄ on GaN", "family": "amorphous insulators on GaN and silicon carbide", "design": {"channel": "GaN", "host": "Hf", "guest": "Pr", "share": 0.3, "nitrogen": 0.2}, "what": "one periodic stack of amorphous Hf₀.₇Pr₀.₃O₁.₃₅N₀.₃₄ and GaN(0001), with two interfaces", "formula": "Ga120Hf28Pr12H18N136O59", "method": "Quenched from the melt with the learned potential PET-MAD, and partly relaxed in r²SCAN (our DFT code) with the channel's inner planes held. The barriers use this stack's line-up, HSE06 edges for the channel, and dielectric-dependent PBE0 edges for the vibrating glass. The channel is two mirrored halves, whose backs are capped with hydrogen and face each other across a gap.", "check_against_measurements": {"summary": "Barriers for holes were compared with 18 photoemission values from three groups, mostly of simple oxides on GaN. A change of insulator within one group's values was 0.63 eV off, against 1.03 eV for predicting no change, but among the metal oxides alone it was hardly better than predicting no change. Barriers for electrons failed the same check (1.6 eV off, no better than no change), and oxynitrides, the interface's own dipole and the other properties are unchecked.", "properties": {"barrier for holes": {"bar": "missed, with an error in a change of 0.63 eV, where 0.5 was allowed and predicting no change gives 1.03", "least_change_taken_as_resolved": "0.65 eV"}}, "failed": {"barrier for electrons": "an error in a change of 1.63 eV, against a bar of 0.50 and 1.60 for predicting no change"}}, "known_limit": "Against 12 measured cases on GaN and SiC, ten of this method's conduction edges were within about 0.8 eV, as often high as low. MgO's was about 3 eV too low, and that of an oxide of Al and Ti 1.5 eV too high. So a change in the barrier for electrons between insulators was no better than predicting none. Where our DFT code holds a lanthanide's 4f shell in the core, it uses pslibrary's PAW files with an added f projector. That projector was set by agreement with VASP, so a repeat in VASP isn't wholly independent.", "caveats": ["The learned potential treated Pr as La. DFT has Pr with its 4f shell in the core, so the edges leave out any 4f levels.", "By our own rule, a cell is partly crystallised if its cations' strongest Bragg peak is over half a perfect crystal's. Glassy ones have 0.15 to 0.4 of it, and some lie between.", "The hybrid's gaps of these glasses can miss those of real films by about 2 eV either way. Silica's is 9.9 eV against a measured 8.9 (Afanas'ev and Stesmans, 2000), and MgO's barriers on GaN are 2.3 eV for holes and 0.1 for electrons, against a measured 1.2 and 2.8 (Supardan and colleagues, 2019)."], "against_photoemission": "This very pair wasn't compared. In the check's HfO₂ on GaN, the barrier for holes is 0.31 eV above the median of 2 series of measurements (whose values span 1.3 eV). Nitrogen moves the valence edge, and this design may miss by another amount.", "quench_ps": 13.8, "partly_crystallised": false, "strongest_bragg_peak_of_the_cations": 0.348, "barriers_ev": {"electrons": 1.127, "holes": 0.098}, "r2scan_gap_at_one_k_point_ev": 2.003, "largest_force_left_ev_angstrom": 0.144, "structure_from_learned_potential": {"lattice_angstrom": [[9.567, 5.524, 0.0], [-9.567, 5.524, 0.0], [0.0, 0.0, 47.302]], "sites_fractional": [["Ga", 0.999, 0.498, 0.5916], ["Ga", 0.1704, 0.8355, 0.5858], ["Ga", 0.9944, 0.9976, 0.594], ["Ga", 0.1673, 0.3357, 0.5955], ["Ga", 0.351, 0.6651, 0.5931], ["Ga", 0.3299, 0.1729, 0.5932], ["Ga", 0.4995, 0.5184, 0.5936], ["Ga", 0.6496, 0.8185, 0.5919], ["Ga", 0.5, 0.0114, 0.5948], ["Ga", 0.6631, 0.336, 0.5931], ["Ga", 0.8371, 0.6652, 0.5907], ["Ga", 0.8292, 0.1627, 0.5936], ["N", 0.1745, 0.667, 0.5819], ["N", 0.3331, 0.0067, 0.5791], ["N", 0.1601, 0.1659, 0.5803], ["N", 0.3277, 0.495, 0.5777], ["N", 0.4975, 0.844, 0.5789], ["N", 0.4989, 0.3436, 0.5811], ["N", 0.6733, 0.6679, 0.578], ["N", 0.8229, 0.9912, 0.5807], ["N", 0.6671, 0.172, 0.5799], ["N", 0.8328, 0.4975, 0.5785], ["N", 0.0023, 0.8338, 0.5788], ["N", 0.9982, 0.3305, 0.5798], ["Ga", 0.1681, 0.6649, 0.5379], ["Ga", 0.3358, 0.003, 0.5375], ["Ga", 0.1658, 0.1672, 0.5389], ["Ga", 0.3321, 0.4982, 0.5375], ["Ga", 0.4998, 0.8354, 0.5379], ["Ga", 0.5001, 0.3355, 0.5389], ["Ga", 0.6669, 0.6664, 0.5373], ["Ga", 0.8318, 0.9989, 0.5388], ["Ga", 0.6673, 0.1674, 0.5386], ["Ga", 0.8325, 0.4988, 0.5376], ["Ga", 0.9988, 0.834, 0.5372], ["Ga", 0.0003, 0.3319, 0.5386], ["N", 0.0, 0.5, 0.5247], ["N", 0.1667, 0.8333, 0.5247], ["N", 0.0, 0.0, 0.5247], ["N", 0.1667, 0.3333, 0.5247], ["N", 0.3333, 0.6667, 0.5247], ["N", 0.3333, 0.1667, 0.5247], ["N", 0.5, 0.5, 0.5247], ["N", 0.6667, 0.8333, 0.5247], ["N", 0.5, 0.0, 0.5247], ["N", 0.6667, 0.3333, 0.5247], ["N", 0.8333, 0.6667, 0.5247], ["N", 0.8333, 0.1667, 0.5247], ["Ga", 0.0, 0.5, 0.4833], ["Ga", 0.1667, 0.8333, 0.4833], ["Ga", 0.0, 0.0, 0.4833], ["Ga", 0.1667, 0.3333, 0.4833], ["Ga", 0.3333, 0.6667, 0.4833], ["Ga", 0.3333, 0.1667, 0.4833], ["Ga", 0.5, 0.5, 0.4833], ["Ga", 0.6667, 0.8333, 0.4833], ["Ga", 0.5, 0.0, 0.4833], ["Ga", 0.6667, 0.3333, 0.4833], ["Ga", 0.8333, 0.6667, 0.4833], ["Ga", 0.8333, 0.1667, 0.4833], ["N", 0.1667, 0.6667, 0.4698], ["N", 0.3333, 1.0, 0.4698], ["N", 0.1667, 0.1667, 0.4698], ["N", 0.3333, 0.5, 0.4698], ["N", 0.5, 0.8333, 0.4698], ["N", 0.5, 0.3333, 0.4698], ["N", 0.6667, 0.6667, 0.4698], ["N", 0.8333, 1.0, 0.4698], ["N", 0.6667, 0.1667, 0.4698], ["N", 0.8333, 0.5, 0.4698], ["N", 0.0, 0.8333, 0.4698], ["N", 1.0, 0.3333, 0.4698], ["Ga", 0.1667, 0.6667, 0.4284], ["Ga", 0.3333, 1.0, 0.4284], ["Ga", 0.1667, 0.1667, 0.4284], ["Ga", 0.3333, 0.5, 0.4284], ["Ga", 0.5, 0.8333, 0.4284], ["Ga", 0.5, 0.3333, 0.4284], ["Ga", 0.6667, 0.6667, 0.4284], ["Ga", 0.8333, 1.0, 0.4284], ["Ga", 0.6667, 0.1667, 0.4284], ["Ga", 0.8333, 0.5, 0.4284], ["Ga", 0.0, 0.8333, 0.4284], ["Ga", 1.0, 0.3333, 0.4284], ["N", 0.0, 0.5, 0.4149], ["N", 0.1667, 0.8333, 0.4149], ["N", 0.0, 0.0, 0.4149], ["N", 0.1667, 0.3333, 0.4149], ["N", 0.3333, 0.6667, 0.4149], ["N", 0.3333, 0.1667, 0.4149], ["N", 0.5, 0.5, 0.4149], ["N", 0.6667, 0.8333, 0.4149], ["N", 0.5, 0.0, 0.4149], ["N", 0.6667, 0.3333, 0.4149], ["N", 0.8333, 0.6667, 0.4149], ["N", 0.8333, 0.1667, 0.4149], ["Ga", 0.0, 0.5, 0.3735], ["Ga", 0.1667, 0.8333, 0.3735], ["Ga", 0.0, 0.0, 0.3735], ["Ga", 0.1667, 0.3333, 0.3735], ["Ga", 0.3333, 0.6667, 0.3735], ["Ga", 0.3333, 0.1667, 0.3735], ["Ga", 0.5, 0.5, 0.3735], ["Ga", 0.6667, 0.8333, 0.3735], ["Ga", 0.5, 0.0, 0.3735], ["Ga", 0.6667, 0.3333, 0.3735], ["Ga", 0.8333, 0.6667, 0.3735], ["Ga", 0.8333, 0.1667, 0.3735], ["N", 0.1667, 0.6667, 0.36], ["N", 0.3333, 1.0, 0.36], ["N", 0.1667, 0.1667, 0.36], ["N", 0.3333, 0.5, 0.36], ["N", 0.5, 0.8333, 0.36], ["N", 0.5, 0.3333, 0.36], ["N", 0.6667, 0.6667, 0.36], ["N", 0.8333, 1.0, 0.36], ["N", 0.6667, 0.1667, 0.36], ["N", 0.8333, 0.5, 0.36], ["N", 0.0, 0.8333, 0.36], ["N", 1.0, 0.3333, 0.36], ["H", 0.3333, 1.0, 0.3384], ["H", 0.1667, 0.1667, 0.3384], ["H", 0.3333, 0.5, 0.3384], ["H", 0.5, 0.8333, 0.3384], ["H", 0.6667, 0.6667, 0.3384], ["H", 0.6667, 0.1667, 0.3384], ["H", 0.8333, 0.5, 0.3384], ["H", 0.0, 0.8333, 0.3384], ["H", 1.0, 0.3333, 0.3384], ["Ga", 0.0108, 0.51, 0.9984], ["Ga", 0.1708, 0.8343, 0.0044], ["Ga", 0.0052, 0.003, 0.0006], ["Ga", 0.1741, 0.335, 0.0012], ["Ga", 0.3366, 0.6685, 0.0011], ["Ga", 0.3411, 0.1731, 0.0033], ["Ga", 0.5062, 0.5061, 0.9983], ["Ga", 0.6678, 0.8376, 0.0001], ["Ga", 0.4984, 0.0012, 0.9981], ["Ga", 0.6727, 0.3351, 0.9997], ["Ga", 0.8388, 0.6726, 0.0], ["Ga", 0.8334, 0.1675, 0.9981], ["N", 0.1725, 0.6682, 0.0152], ["N", 0.3376, 0.0042, 0.0149], ["N", 0.1701, 0.1681, 0.0148], ["N", 0.3399, 0.5034, 0.0137], ["N", 0.5027, 0.837, 0.0132], ["N", 0.5089, 0.3416, 0.0136], ["N", 0.6712, 0.6719, 0.013], ["N", 0.836, 0.003, 0.0128], ["N", 0.668, 0.1673, 0.0128], ["N", 0.8402, 0.5051, 0.0121], ["N", 0.0019, 0.8345, 0.0147], ["N", 0.0033, 0.3363, 0.0116], ["Ga", 0.1671, 0.6657, 0.0558], ["Ga", 0.335, 0.0008, 0.0557], ["Ga", 0.1667, 0.1666, 0.0556], ["Ga", 0.3346, 0.5006, 0.0549], ["Ga", 0.5005, 0.8344, 0.0547], ["Ga", 0.5021, 0.3354, 0.055], ["Ga", 0.667, 0.6672, 0.0546], ["Ga", 0.8335, 0.0007, 0.0545], ["Ga", 0.6667, 0.1664, 0.0543], ["Ga", 0.8346, 0.5008, 0.0543], ["Ga", 0.9995, 0.8332, 0.0556], ["Ga", 0.9999, 0.3336, 0.054], ["N", 0.0, 0.5, 0.0684], ["N", 0.1667, 0.8333, 0.0684], ["N", 0.0, 0.0, 0.0684], ["N", 0.1667, 0.3333, 0.0684], ["N", 0.3333, 0.6667, 0.0684], ["N", 0.3333, 0.1667, 0.0684], ["N", 0.5, 0.5, 0.0684], ["N", 0.6667, 0.8333, 0.0684], ["N", 0.5, 0.0, 0.0684], ["N", 0.6667, 0.3333, 0.0684], ["N", 0.8333, 0.6667, 0.0684], ["N", 0.8333, 0.1667, 0.0684], ["Ga", 0.0, 0.5, 0.1098], ["Ga", 0.1667, 0.8333, 0.1098], ["Ga", 0.0, 0.0, 0.1098], ["Ga", 0.1667, 0.3333, 0.1098], ["Ga", 0.3333, 0.6667, 0.1098], ["Ga", 0.3333, 0.1667, 0.1098], ["Ga", 0.5, 0.5, 0.1098], ["Ga", 0.6667, 0.8333, 0.1098], ["Ga", 0.5, 0.0, 0.1098], ["Ga", 0.6667, 0.3333, 0.1098], ["Ga", 0.8333, 0.6667, 0.1098], ["Ga", 0.8333, 0.1667, 0.1098], ["N", 0.1667, 0.6667, 0.1233], ["N", 0.3333, 1.0, 0.1233], ["N", 0.1667, 0.1667, 0.1233], ["N", 0.3333, 0.5, 0.1233], ["N", 0.5, 0.8333, 0.1233], ["N", 0.5, 0.3333, 0.1233], ["N", 0.6667, 0.6667, 0.1233], ["N", 0.8333, 1.0, 0.1233], ["N", 0.6667, 0.1667, 0.1233], ["N", 0.8333, 0.5, 0.1233], ["N", 0.0, 0.8333, 0.1233], ["N", 1.0, 0.3333, 0.1233], ["Ga", 0.1667, 0.6667, 0.1647], ["Ga", 0.3333, 1.0, 0.1647], ["Ga", 0.1667, 0.1667, 0.1647], ["Ga", 0.3333, 0.5, 0.1647], ["Ga", 0.5, 0.8333, 0.1647], ["Ga", 0.5, 0.3333, 0.1647], ["Ga", 0.6667, 0.6667, 0.1647], ["Ga", 0.8333, 1.0, 0.1647], ["Ga", 0.6667, 0.1667, 0.1647], ["Ga", 0.8333, 0.5, 0.1647], ["Ga", 0.0, 0.8333, 0.1647], ["Ga", 1.0, 0.3333, 0.1647], ["N", 0.0, 0.5, 0.1782], ["N", 0.1667, 0.8333, 0.1782], ["N", 0.0, 0.0, 0.1782], ["N", 0.1667, 0.3333, 0.1782], ["N", 0.3333, 0.6667, 0.1782], ["N", 0.3333, 0.1667, 0.1782], ["N", 0.5, 0.5, 0.1782], ["N", 0.6667, 0.8333, 0.1782], ["N", 0.5, 0.0, 0.1782], ["N", 0.6667, 0.3333, 0.1782], ["N", 0.8333, 0.6667, 0.1782], ["N", 0.8333, 0.1667, 0.1782], ["Ga", 0.0, 0.5, 0.2196], ["Ga", 0.1667, 0.8333, 0.2196], ["Ga", 0.0, 0.0, 0.2196], ["Ga", 0.1667, 0.3333, 0.2196], ["Ga", 0.3333, 0.6667, 0.2196], ["Ga", 0.3333, 0.1667, 0.2196], ["Ga", 0.5, 0.5, 0.2196], ["Ga", 0.6667, 0.8333, 0.2196], ["Ga", 0.5, 0.0, 0.2196], ["Ga", 0.6667, 0.3333, 0.2196], ["Ga", 0.8333, 0.6667, 0.2196], ["Ga", 0.8333, 0.1667, 0.2196], ["N", 0.1667, 0.6667, 0.2332], ["N", 0.3333, 1.0, 0.2332], ["N", 0.1667, 0.1667, 0.2332], ["N", 0.3333, 0.5, 0.2332], ["N", 0.5, 0.8333, 0.2332], ["N", 0.5, 0.3333, 0.2332], ["N", 0.6667, 0.6667, 0.2332], ["N", 0.8333, 1.0, 0.2332], ["N", 0.6667, 0.1667, 0.2332], ["N", 0.8333, 0.5, 0.2332], ["N", 0.0, 0.8333, 0.2332], ["N", 1.0, 0.3333, 0.2332], ["H", 0.3333, 1.0, 0.2547], ["H", 0.1667, 0.1667, 0.2547], ["H", 0.3333, 0.5, 0.2547], ["H", 0.5, 0.8333, 0.2547], ["H", 0.6667, 0.6667, 0.2547], ["H", 0.6667, 0.1667, 0.2547], ["H", 0.8333, 0.5, 0.2547], ["H", 0.0, 0.8333, 0.2547], ["H", 1.0, 0.3333, 0.2547], ["O", 0.4735, 0.9829, 0.8308], ["Hf", 0.3485, 0.3345, 0.9373], ["Pr", 0.0222, 0.3426, 0.9366], ["N", 0.5774, 0.9404, 0.7578], ["Hf", 0.6816, 0.4943, 0.9389], ["O", 0.9206, 0.9328, 0.9023], ["O", 0.4803, 0.0782, 0.881], ["Hf", 0.9062, 0.709, 0.8246], ["O", 0.146, 0.3918, 0.7394], ["O", 0.9954, 0.061, 0.7663], ["O", 0.3821, 0.1255, 0.8002], ["O", 0.3126, 0.0365, 0.6819], ["Hf", 0.6103, 0.1065, 0.7288], ["O", 0.344, 0.6768, 0.9612], ["Pr", 0.825, 0.3374, 0.7988], ["N", 0.1648, 0.1208, 0.7207], ["O", 0.7103, 0.8191, 0.793], ["Hf", 0.759, 0.8472, 0.8738], ["O", 0.3709, 0.6682, 0.8027], ["O", 0.9786, 0.9692, 0.6318], ["O", 0.6586, 0.7055, 0.906], ["O", 0.2202, 0.3642, 0.7913], ["Hf", 0.5611, 0.6869, 0.8168], ["Pr", 0.5737, 0.4606, 0.8692], ["O", 0.7716, 0.8637, 0.7353], ["N", 0.3175, 0.2295, 0.8504], ["Pr", 0.4924, 0.848, 0.6557], ["Hf", 0.3769, 0.192, 0.7171], ["O", 0.5473, 0.9455, 0.7015], ["O", 0.8447, 0.608, 0.7871], ["O", 0.2143, 0.1524, 0.9154], ["Hf", 0.2806, 0.3801, 0.8323], ["O", 0.0749, 0.5161, 0.79], ["O", 0.5982, 0.8264, 0.8471], ["O", 0.3385, 0.4872, 0.9131], ["N", 0.0414, 0.7951, 0.7359], ["Pr", 0.7139, 0.4736, 0.7262], ["O", 0.9007, 0.4051, 0.6821], ["O", 0.3953, 0.0342, 0.7388], ["O", 0.9277, 0.4891, 0.7403], ["O", 0.6519, 0.3436, 0.6339], ["Hf", 0.1908, 0.0037, 0.9455], ["N", 0.0117, 0.9848, 0.961], ["O", 0.1841, 0.8785, 0.9128], ["O", 0.4228, 0.5464, 0.8558], ["N", 0.3967, 0.3179, 0.7512], ["O", 0.3843, 0.317, 0.6827], ["Hf", 0.2685, 0.5549, 0.768], ["Hf", 0.1394, 0.6083, 0.8289], ["N", 0.1803, 0.3643, 0.6351], ["Hf", 0.1761, 0.2381, 0.7551], ["O", 0.7918, 0.5416, 0.9014], ["Hf", 0.5756, 0.8007, 0.7261], ["Hf", 0.4548, 0.1487, 0.842], ["O", 0.6641, 0.8324, 0.9586], ["N", 0.1097, 0.567, 0.9051], ["O", 0.1969, 0.3316, 0.9624], ["Pr", 0.2424, 0.8301, 0.7082], ["Hf", 0.8176, 0.4888, 0.6542], ["O", 0.2954, 0.7393, 0.8552], ["Hf", 0.4953, 0.3186, 0.7867], ["Hf", 0.9626, 0.3443, 0.7188], ["N", 0.9426, 0.5648, 0.8439], ["Hf", 0.9927, 0.3291, 0.6505], ["N", 0.1453, 0.4455, 0.849], ["Hf", 0.7814, 0.0083, 0.7725], ["Hf", 0.4778, 0.1759, 0.657], ["O", 0.9575, 0.9233, 0.6882], ["Hf", 0.2787, 0.5793, 0.8819], ["Pr", 0.638, 0.1266, 0.9276], ["O", 0.2925, 0.6877, 0.6779], ["O", 0.0535, 0.5408, 0.96], ["Pr", 0.3889, 0.9196, 0.7851], ["N", 0.4955, 0.0347, 0.6339], ["O", 0.5776, 0.7222, 0.686], ["O", 0.4875, 0.0005, 0.9598], ["O", 0.181, 0.835, 0.9655], ["N", 0.4022, 0.7658, 0.9073], ["N", 0.5007, 0.6673, 0.6217], ["Hf", 0.9253, 0.4902, 0.8855], ["O", 0.8288, 0.1706, 0.9588], ["O", 0.3334, 0.1797, 0.6318], ["Pr", 0.1412, 0.1244, 0.6654], ["O", 0.9461, 0.8841, 0.8481], ["O", 0.6852, 0.9718, 0.89], ["O", 0.0469, 0.2781, 0.6872], ["O", 0.4857, 0.4737, 0.8089], ["O", 0.1098, 0.7727, 0.8057], ["Pr", 0.7916, 0.7881, 0.6592], ["Hf", 0.0295, 0.6641, 0.7662], ["N", 0.5899, 0.2538, 0.7015], ["O", 0.976, 0.4884, 0.6307], ["O", 0.3451, 0.1783, 0.9636], ["O", 0.8416, 0.6495, 0.6295], ["O", 0.4323, 0.6211, 0.7423], ["N", 0.8186, 0.1795, 0.7389], ["O", 0.8276, 0.6809, 0.9585], ["O", 0.5195, 0.3598, 0.9135], ["O", 0.2356, 0.7121, 0.7535], ["O", 0.6209, 0.3208, 0.83], ["Hf", 0.4914, 0.6793, 0.9349], ["O", 0.8448, 0.1624, 0.6325], ["Pr", 0.3539, 0.503, 0.6715], ["Hf", 0.8407, 0.854, 0.9404], ["Hf", 0.4918, 0.9032, 0.8703], ["O", 0.6885, 0.3469, 0.9599], ["O", 0.8028, 0.1349, 0.8031], ["O", 0.8464, 0.3036, 0.9009], ["Pr", 0.1419, 0.0095, 0.8767], ["Hf", 0.9834, 0.9371, 0.7298], ["N", 0.5161, 0.5147, 0.9576], ["Hf", 0.2173, 0.7236, 0.9348], ["O", 0.777, 0.5895, 0.684], ["O", 0.6478, 0.3072, 0.7663], ["O", 0.7118, 0.665, 0.8433]]}, "structure_after_r2scan": {"lattice_angstrom": [[9.567, 5.524, 0.0], [-9.567, 5.524, 0.0], [0.0, 0.0, 47.302]], "sites_fractional": [["Ga", 0.9978, 0.4971, 0.5922], ["Ga", 0.1716, 0.8362, 0.5866], ["Ga", 0.9896, 0.9928, 0.5947], ["Ga", 0.1691, 0.3351, 0.5969], ["Ga", 0.353, 0.6659, 0.5918], ["Ga", 0.3266, 0.1689, 0.5938], ["Ga", 0.5021, 0.5208, 0.5941], ["Ga", 0.6505, 0.8201, 0.5918], ["Ga", 0.4985, 0.0041, 0.5957], ["Ga", 0.6591, 0.3308, 0.5935], ["Ga", 0.8349, 0.6623, 0.5911], ["Ga", 0.8303, 0.1631, 0.5936], ["N", 0.1738, 0.6663, 0.582], ["N", 0.3344, 0.006, 0.579], ["N", 0.1574, 0.1628, 0.5809], ["N", 0.3289, 0.4939, 0.578], ["N", 0.498, 0.8426, 0.5777], ["N", 0.4964, 0.3413, 0.5817], ["N", 0.6744, 0.668, 0.5775], ["N", 0.823, 0.9924, 0.5803], ["N", 0.6649, 0.1682, 0.5803], ["N", 0.8305, 0.4937, 0.5788], ["N", 0.0015, 0.8307, 0.5792], ["N", 0.0002, 0.3318, 0.58], ["Ga", 0.1679, 0.6649, 0.5382], ["Ga", 0.3361, 0.0029, 0.5378], ["Ga", 0.1651, 0.1668, 0.5395], ["Ga", 0.3321, 0.4976, 0.5377], ["Ga", 0.5002, 0.8356, 0.5375], ["Ga", 0.4996, 0.3354, 0.5394], ["Ga", 0.667, 0.6665, 0.5373], ["Ga", 0.8316, 0.999, 0.5389], ["Ga", 0.6667, 0.1667, 0.539], ["Ga", 0.8321, 0.4983, 0.538], ["Ga", 0.9987, 0.8337, 0.5376], ["Ga", 0.0007, 0.3322, 0.539], ["N", 0.0, 0.5, 0.5247], ["N", 0.1667, 0.8333, 0.5247], ["N", 0.0, 0.0, 0.5247], ["N", 0.1667, 0.3333, 0.5247], ["N", 0.3333, 0.6667, 0.5247], ["N", 0.3333, 0.1667, 0.5247], ["N", 0.5, 0.5, 0.5247], ["N", 0.6667, 0.8333, 0.5247], ["N", 0.5, 0.0, 0.5247], ["N", 0.6667, 0.3333, 0.5247], ["N", 0.8333, 0.6667, 0.5247], ["N", 0.8333, 0.1667, 0.5247], ["Ga", 0.0, 0.5, 0.4833], ["Ga", 0.1667, 0.8333, 0.4833], ["Ga", 0.0, 0.0, 0.4833], ["Ga", 0.1667, 0.3333, 0.4833], ["Ga", 0.3333, 0.6667, 0.4833], ["Ga", 0.3333, 0.1667, 0.4833], ["Ga", 0.5, 0.5, 0.4833], ["Ga", 0.6667, 0.8333, 0.4833], ["Ga", 0.5, 0.0, 0.4833], ["Ga", 0.6667, 0.3333, 0.4833], ["Ga", 0.8333, 0.6667, 0.4833], ["Ga", 0.8333, 0.1667, 0.4833], ["N", 0.1667, 0.6667, 0.4698], ["N", 0.3333, 1.0, 0.4698], ["N", 0.1667, 0.1667, 0.4698], ["N", 0.3333, 0.5, 0.4698], ["N", 0.5, 0.8333, 0.4698], ["N", 0.5, 0.3333, 0.4698], ["N", 0.6667, 0.6667, 0.4698], ["N", 0.8333, 1.0, 0.4698], ["N", 0.6667, 0.1667, 0.4698], ["N", 0.8333, 0.5, 0.4698], ["N", 0.0, 0.8333, 0.4698], ["N", 1.0, 0.3333, 0.4698], ["Ga", 0.1667, 0.6667, 0.4284], ["Ga", 0.3333, 1.0, 0.4284], ["Ga", 0.1667, 0.1667, 0.4284], ["Ga", 0.3333, 0.5, 0.4284], ["Ga", 0.5, 0.8333, 0.4284], ["Ga", 0.5, 0.3333, 0.4284], ["Ga", 0.6667, 0.6667, 0.4284], ["Ga", 0.8333, 1.0, 0.4284], ["Ga", 0.6667, 0.1667, 0.4284], ["Ga", 0.8333, 0.5, 0.4284], ["Ga", 0.0, 0.8333, 0.4284], ["Ga", 1.0, 0.3333, 0.4284], ["N", 0.0, 0.5, 0.4149], ["N", 0.1667, 0.8333, 0.4149], ["N", 0.0, 0.0, 0.4149], ["N", 0.1667, 0.3333, 0.4149], ["N", 0.3333, 0.6667, 0.4149], ["N", 0.3333, 0.1667, 0.4149], ["N", 0.5, 0.5, 0.4149], ["N", 0.6667, 0.8333, 0.4149], ["N", 0.5, 0.0, 0.4149], ["N", 0.6667, 0.3333, 0.4149], ["N", 0.8333, 0.6667, 0.4149], ["N", 0.8333, 0.1667, 0.4149], ["Ga", 0.0, 0.5, 0.3735], ["Ga", 0.1667, 0.8333, 0.3735], ["Ga", 0.0, 0.0, 0.3735], ["Ga", 0.1667, 0.3333, 0.3735], ["Ga", 0.3333, 0.6667, 0.3735], ["Ga", 0.3333, 0.1667, 0.3735], ["Ga", 0.5, 0.5, 0.3735], ["Ga", 0.6667, 0.8333, 0.3735], ["Ga", 0.5, 0.0, 0.3735], ["Ga", 0.6667, 0.3333, 0.3735], ["Ga", 0.8333, 0.6667, 0.3735], ["Ga", 0.8333, 0.1667, 0.3735], ["N", 0.1667, 0.6667, 0.36], ["N", 0.3333, 1.0, 0.36], ["N", 0.1667, 0.1667, 0.36], ["N", 0.3333, 0.5, 0.36], ["N", 0.5, 0.8333, 0.36], ["N", 0.5, 0.3333, 0.36], ["N", 0.6667, 0.6667, 0.36], ["N", 0.8333, 1.0, 0.36], ["N", 0.6667, 0.1667, 0.36], ["N", 0.8333, 0.5, 0.36], ["N", 0.0, 0.8333, 0.36], ["N", 1.0, 0.3333, 0.36], ["H", 0.3333, 1.0, 0.3384], ["H", 0.1667, 0.1667, 0.3384], ["H", 0.3333, 0.5, 0.3384], ["H", 0.5, 0.8333, 0.3384], ["H", 0.6667, 0.6667, 0.3384], ["H", 0.6667, 0.1667, 0.3384], ["H", 0.8333, 0.5, 0.3384], ["H", 0.0, 0.8333, 0.3384], ["H", 1.0, 0.3333, 0.3384], ["Ga", 0.008, 0.5072, 0.999], ["Ga", 0.1687, 0.8318, 0.0042], ["Ga", 0.0017, 0.9993, 0.0006], ["Ga", 0.1708, 0.3318, 0.0015], ["Ga", 0.334, 0.6665, 0.0011], ["Ga", 0.3377, 0.1692, 0.0032], ["Ga", 0.5028, 0.5026, 0.9984], ["Ga", 0.6646, 0.8345, 0.0002], ["Ga", 0.4967, 0.9993, 0.9978], ["Ga", 0.6698, 0.3322, 0.9991], ["Ga", 0.8358, 0.6689, 0.9997], ["Ga", 0.8306, 0.1648, 0.9981], ["N", 0.1705, 0.6663, 0.0153], ["N", 0.3356, 0.0015, 0.0149], ["N", 0.1673, 0.1648, 0.015], ["N", 0.3369, 0.5011, 0.0138], ["N", 0.5005, 0.8349, 0.0134], ["N", 0.5061, 0.338, 0.0135], ["N", 0.669, 0.6693, 0.0131], ["N", 0.8332, 0.0003, 0.0129], ["N", 0.666, 0.1656, 0.0128], ["N", 0.8372, 0.5021, 0.0122], ["N", 0.9994, 0.8307, 0.0147], ["N", 0.0005, 0.3337, 0.0121], ["Ga", 0.167, 0.6657, 0.0558], ["Ga", 0.3348, 0.0005, 0.0555], ["Ga", 0.1663, 0.1662, 0.0556], ["Ga", 0.3344, 0.5003, 0.0548], ["Ga", 0.5002, 0.8342, 0.0546], ["Ga", 0.5018, 0.335, 0.0547], ["Ga", 0.6668, 0.6669, 0.0545], ["Ga", 0.8331, 0.0004, 0.0544], ["Ga", 0.6663, 0.1663, 0.0541], ["Ga", 0.834, 0.5004, 0.0541], ["Ga", 0.9991, 0.8327, 0.0554], ["Ga", 0.9995, 0.3332, 0.054], ["N", 0.0, 0.5, 0.0684], ["N", 0.1667, 0.8333, 0.0684], ["N", 0.0, 0.0, 0.0684], ["N", 0.1667, 0.3333, 0.0684], ["N", 0.3333, 0.6667, 0.0684], ["N", 0.3333, 0.1667, 0.0684], ["N", 0.5, 0.5, 0.0684], ["N", 0.6667, 0.8333, 0.0684], ["N", 0.5, 0.0, 0.0684], ["N", 0.6667, 0.3333, 0.0684], ["N", 0.8333, 0.6667, 0.0684], ["N", 0.8333, 0.1667, 0.0684], ["Ga", 0.0, 0.5, 0.1098], ["Ga", 0.1667, 0.8333, 0.1098], ["Ga", 0.0, 0.0, 0.1098], ["Ga", 0.1667, 0.3333, 0.1098], ["Ga", 0.3333, 0.6667, 0.1098], ["Ga", 0.3333, 0.1667, 0.1098], ["Ga", 0.5, 0.5, 0.1098], ["Ga", 0.6667, 0.8333, 0.1098], ["Ga", 0.5, 0.0, 0.1098], ["Ga", 0.6667, 0.3333, 0.1098], ["Ga", 0.8333, 0.6667, 0.1098], ["Ga", 0.8333, 0.1667, 0.1098], ["N", 0.1667, 0.6667, 0.1233], ["N", 0.3333, 1.0, 0.1233], ["N", 0.1667, 0.1667, 0.1233], ["N", 0.3333, 0.5, 0.1233], ["N", 0.5, 0.8333, 0.1233], ["N", 0.5, 0.3333, 0.1233], ["N", 0.6667, 0.6667, 0.1233], ["N", 0.8333, 1.0, 0.1233], ["N", 0.6667, 0.1667, 0.1233], ["N", 0.8333, 0.5, 0.1233], ["N", 0.0, 0.8333, 0.1233], ["N", 1.0, 0.3333, 0.1233], ["Ga", 0.1667, 0.6667, 0.1647], ["Ga", 0.3333, 1.0, 0.1647], ["Ga", 0.1667, 0.1667, 0.1647], ["Ga", 0.3333, 0.5, 0.1647], ["Ga", 0.5, 0.8333, 0.1647], ["Ga", 0.5, 0.3333, 0.1647], ["Ga", 0.6667, 0.6667, 0.1647], ["Ga", 0.8333, 1.0, 0.1647], ["Ga", 0.6667, 0.1667, 0.1647], ["Ga", 0.8333, 0.5, 0.1647], ["Ga", 0.0, 0.8333, 0.1647], ["Ga", 1.0, 0.3333, 0.1647], ["N", 0.0, 0.5, 0.1782], ["N", 0.1667, 0.8333, 0.1782], ["N", 0.0, 0.0, 0.1782], ["N", 0.1667, 0.3333, 0.1782], ["N", 0.3333, 0.6667, 0.1782], ["N", 0.3333, 0.1667, 0.1782], ["N", 0.5, 0.5, 0.1782], ["N", 0.6667, 0.8333, 0.1782], ["N", 0.5, 0.0, 0.1782], ["N", 0.6667, 0.3333, 0.1782], ["N", 0.8333, 0.6667, 0.1782], ["N", 0.8333, 0.1667, 0.1782], ["Ga", 0.0, 0.5, 0.2196], ["Ga", 0.1667, 0.8333, 0.2196], ["Ga", 0.0, 0.0, 0.2196], ["Ga", 0.1667, 0.3333, 0.2196], ["Ga", 0.3333, 0.6667, 0.2196], ["Ga", 0.3333, 0.1667, 0.2196], ["Ga", 0.5, 0.5, 0.2196], ["Ga", 0.6667, 0.8333, 0.2196], ["Ga", 0.5, 0.0, 0.2196], ["Ga", 0.6667, 0.3333, 0.2196], ["Ga", 0.8333, 0.6667, 0.2196], ["Ga", 0.8333, 0.1667, 0.2196], ["N", 0.1667, 0.6667, 0.2332], ["N", 0.3333, 1.0, 0.2332], ["N", 0.1667, 0.1667, 0.2332], ["N", 0.3333, 0.5, 0.2332], ["N", 0.5, 0.8333, 0.2332], ["N", 0.5, 0.3333, 0.2332], ["N", 0.6667, 0.6667, 0.2332], ["N", 0.8333, 1.0, 0.2332], ["N", 0.6667, 0.1667, 0.2332], ["N", 0.8333, 0.5, 0.2332], ["N", 0.0, 0.8333, 0.2332], ["N", 1.0, 0.3333, 0.2332], ["H", 0.3333, 1.0, 0.2547], ["H", 0.1667, 0.1667, 0.2547], ["H", 0.3333, 0.5, 0.2547], ["H", 0.5, 0.8333, 0.2547], ["H", 0.6667, 0.6667, 0.2547], ["H", 0.6667, 0.1667, 0.2547], ["H", 0.8333, 0.5, 0.2547], ["H", 0.0, 0.8333, 0.2547], ["H", 1.0, 0.3333, 0.2547], ["O", 0.4571, 0.9567, 0.8306], ["Hf", 0.3381, 0.3244, 0.9373], ["Pr", 0.0195, 0.3412, 0.9371], ["N", 0.5498, 0.9049, 0.7568], ["Hf", 0.6717, 0.4862, 0.9378], ["O", 0.9108, 0.9207, 0.9025], ["O", 0.4752, 0.0611, 0.8812], ["Hf", 0.8977, 0.6908, 0.8251], ["O", 0.1139, 0.3541, 0.7412], ["O", 0.9644, 0.0225, 0.7661], ["O", 0.3699, 0.1015, 0.8002], ["O", 0.2856, 0.0035, 0.6812], ["Hf", 0.5809, 0.0633, 0.7263], ["O", 0.339, 0.6719, 0.9616], ["Pr", 0.8025, 0.3279, 0.8013], ["N", 0.137, 0.0853, 0.7213], ["O", 0.6864, 0.7963, 0.7934], ["Hf", 0.7485, 0.8256, 0.8742], ["O", 0.35, 0.6374, 0.8025], ["O", 0.9537, 0.9485, 0.6317], ["O", 0.6529, 0.6897, 0.9079], ["O", 0.2051, 0.3332, 0.7919], ["Hf", 0.5449, 0.6641, 0.8181], ["Pr", 0.5633, 0.4369, 0.868], ["O", 0.7381, 0.8176, 0.7351], ["N", 0.3088, 0.2093, 0.8506], ["Pr", 0.4389, 0.7932, 0.656], ["Hf", 0.3488, 0.158, 0.7176], ["O", 0.5151, 0.9032, 0.7], ["O", 0.8294, 0.5861, 0.7887], ["O", 0.2001, 0.1435, 0.916], ["Hf", 0.2675, 0.3576, 0.8332], ["O", 0.0548, 0.4867, 0.7905], ["O", 0.5861, 0.8043, 0.8485], ["O", 0.32, 0.4737, 0.9149], ["N", 0.0083, 0.7557, 0.7347], ["Pr", 0.6962, 0.4349, 0.7248], ["O", 0.8798, 0.3842, 0.6827], ["O", 0.371, 0.0022, 0.739], ["O", 0.9036, 0.4503, 0.7426], ["O", 0.6363, 0.3193, 0.6342], ["Hf", 0.1816, 0.9956, 0.9453], ["N", 0.0014, 0.973, 0.9614], ["O", 0.1754, 0.8697, 0.9125], ["O", 0.4101, 0.5225, 0.8571], ["N", 0.3668, 0.2858, 0.7508], ["O", 0.3584, 0.282, 0.684], ["Hf", 0.2411, 0.5225, 0.7683], ["Hf", 0.1284, 0.5838, 0.8288], ["N", 0.1813, 0.3596, 0.6365], ["Hf", 0.1445, 0.2003, 0.7562], ["O", 0.7804, 0.5219, 0.9003], ["Hf", 0.546, 0.7642, 0.7258], ["Hf", 0.4427, 0.1237, 0.8419], ["O", 0.656, 0.8244, 0.9591], ["N", 0.0981, 0.5547, 0.9054], ["O", 0.1873, 0.3213, 0.9631], ["Pr", 0.2133, 0.8004, 0.7093], ["Hf", 0.8011, 0.4698, 0.6538], ["O", 0.2834, 0.7172, 0.8549], ["Hf", 0.4676, 0.2951, 0.7861], ["Hf", 0.9366, 0.312, 0.7188], ["N", 0.9311, 0.5427, 0.8433], ["Hf", 0.9972, 0.3334, 0.6508], ["N", 0.1327, 0.424, 0.85], ["Hf", 0.7563, 0.9826, 0.7719], ["Hf", 0.4577, 0.1433, 0.6574], ["O", 0.9273, 0.8986, 0.6879], ["Hf", 0.2657, 0.5609, 0.8824], ["Pr", 0.6385, 0.1075, 0.9259], ["O", 0.2407, 0.6425, 0.6806], ["O", 0.0496, 0.5358, 0.9608], ["Pr", 0.3642, 0.8907, 0.7849], ["N", 0.4794, 0.0015, 0.6349], ["O", 0.5399, 0.6817, 0.6855], ["O", 0.4845, 0.995, 0.9598], ["O", 0.1771, 0.8304, 0.9655], ["N", 0.3893, 0.7493, 0.9073], ["N", 0.5102, 0.6767, 0.6204], ["Hf", 0.9149, 0.4711, 0.8851], ["O", 0.8247, 0.1652, 0.959], ["O", 0.3158, 0.1517, 0.6321], ["Pr", 0.1194, 0.0967, 0.666], ["O", 0.9357, 0.8648, 0.8489], ["O", 0.6723, 0.9517, 0.8915], ["O", 0.0513, 0.2766, 0.6877], ["O", 0.4724, 0.4524, 0.8098], ["O", 0.0985, 0.7501, 0.8051], ["Pr", 0.7567, 0.7558, 0.6594], ["Hf", 0.0065, 0.6346, 0.7661], ["N", 0.5636, 0.2171, 0.7015], ["O", 0.9728, 0.4886, 0.6314], ["O", 0.3349, 0.1681, 0.9639], ["O", 0.818, 0.6287, 0.6294], ["O", 0.3891, 0.579, 0.7378], ["N", 0.7902, 0.1356, 0.7346], ["O", 0.8179, 0.6704, 0.9587], ["O", 0.5065, 0.3504, 0.9135], ["O", 0.212, 0.6842, 0.7541], ["O", 0.6121, 0.2987, 0.8333], ["Hf", 0.482, 0.6686, 0.9354], ["O", 0.8516, 0.1717, 0.6321], ["Pr", 0.3115, 0.4607, 0.6845], ["Hf", 0.8303, 0.8438, 0.9405], ["Hf", 0.4796, 0.8829, 0.8704], ["O", 0.683, 0.344, 0.9596], ["O", 0.7798, 0.1177, 0.8003], ["O", 0.8416, 0.2866, 0.9009], ["Pr", 0.1303, 0.9982, 0.8776], ["Hf", 0.9507, 0.8997, 0.7292], ["N", 0.5069, 0.5052, 0.958], ["Hf", 0.2094, 0.7158, 0.9345], ["O", 0.7495, 0.5623, 0.6831], ["O", 0.631, 0.3013, 0.7686], ["O", 0.7012, 0.6476, 0.844]]}, "definitions": "The barrier for holes is the channel's valence edge less the insulator's, and that for electrons is the insulator's conduction edge less the channel's. By our own rule, the glass's valence edge passes over one filled level for every 20 anions, which in oxides usually puts it 0.2 to 0.7 eV under the highest, and with nitrogen can put it further. Its conduction edge passes over up to as many empty levels that are spread over fewer than ten atoms.", "run_times": ["r²SCAN and HSE06 on the channel's crystal in our DFT code (4 atoms): 11 s on 16 vCPUs (Intel Xeon).", "melt, quench and vibrations of the glass with PET-MAD, 6 runs (99 atoms): 1,140 to 2,094 s each on 4 vCPUs (AMD EPYC).", "r²SCAN relaxation of the glass in our DFT code, 6 runs (99 atoms): 372 to 2,783 s each on 16 vCPUs (Intel Xeon).", "levels of the glass in our DFT code, once with HSE06 and twice with dielectric-dependent PBE0, 6 runs (99 atoms): 590 to 919 s each on 16 vCPUs (Intel Xeon).", "melt and quench of the insulator on the channel with PET-MAD, 10 runs (283 atoms): 913 to 1,667 s each on 16 vCPUs (AMD EPYC, Intel Xeon).", "r²SCAN relaxation of the stack in our DFT code, 10 runs (373 atoms): 559 to 2,962 s each on 16 vCPUs (Intel Xeon)."]}